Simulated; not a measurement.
{"formula": "ZrTi4Zn", "space_group": "P4/mmm", "property": "magnetic ground state among collinear orders", "method": {"name": "r²SCAN", "program": "dft", "known_error": "On metals with no moment on V to Ni or in an f shell in our tests, it told rightly whether a magnet has a net moment or is an antiferromagnet in 4 of 7, gave moments to 7 of 18 that have no magnetic order, and made weak magnets' moments several times too large. Its competing phases and elements may have used any of our builds. Put on one zero, their energies agreed within 0.13 meV per atom in nine of ten, but about one magnetic run in fifty ended in another state."}, "structure": {"cell": {"a": 2.987, "c": 11.901}, "sites": [["Zr", "1a", 0, 0, 0], ["Ti", "2g", 0, 0, 0.3515], ["Ti", "2h", 0.5, 0.5, 0.193], ["Zn", "1d", 0.5, 0.5, 0.5]], "relaxed_in": "r²SCAN", "starting_structure": "a calculated one from the Alexandria database"}, "values": {"magnetic_order": "none", "kind_of_order_is_decided_in_this_method": true, "net_moment_μB_per_formula_unit": 0.0}, "ground_state": {"method": "r²SCAN", "program": "dft", "energy_above_hull_meV_per_atom": 68}, "notes_on_the_results": {"notes": ["No lower state came from starting with parallel or opposed spins."]}}